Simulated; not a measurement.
{"formula": "C7H8S", "space_group": "P2_1/c", "property": "band gap under pressure", "method": {"name": "r²SCAN+rVV10, from cells of slightly less and more volume with the shape and atoms relaxed, at 0 K", "program": "dft", "known_error": "In our tests of r²SCAN on nine mostly stiff crystals without moments, the gap's dE/d ln V was on average 1.0 eV from the measured one and its dE/dP 7 meV per GPa, though a soft crystal's error per GPa can be many times that."}, "notes": ["Its molecules, chains or layers are only weakly bound to one another, so the modulus, and any slope per GPa, is rough.", "The remaining notes are on the crystal's structure and ground state.", "In a crystal of molecules, the gap in r²SCAN+rVV10 was typically 35 to 45% narrower than by G₀W₀ in our tests."], "structure": {"cell": {"a": 5.405, "b": 14.42, "c": 8.755, "beta": 116.89}, "sites": [["C", "4e", 0.0327, 0.1149, 0.412], ["C", "4e", 0.0623, 0.1803, 0.1675], ["C", "4e", 0.1798, 0.164, 0.3426], ["C", "4e", 0.2043, 0.648, 0.4405], ["C", "4e", 0.2341, 0.5838, 0.1939], ["C", "4e", 0.3292, 0.6616, 0.6305], ["C", "4e", 0.3522, 0.6006, 0.3693], ["H", "4e", 0.1244, 0.1015, 0.5483], ["H", "4e", 0.1782, 0.2169, 0.1125], ["H", "4e", 0.1838, 0.5099, 0.6733], ["H", "4e", 0.3049, 0.733, 0.6635], ["H", "4e", 0.3505, 0.5472, 0.1391], ["H", "4e", 0.3879, 0.1883, 0.4258], ["H", "4e", 0.4386, 0.0771, 0.0471], ["H", "4e", 0.4501, 0.1448, 0.8099], ["S", "4e", 0.1574, 0.5938, 0.732]], "relaxed_in": "r²SCAN+rVV10", "starting_structure": "a measured one from the Crystallography Open Database"}, "values": {"gap_slope_with_pressure_meV_per_GPa": -178, "gap_slope_with_log_volume_eV": 1.98, "least_direct_gap_slope_with_log_volume_eV": 1.27, "hydrostatic_bulk_modulus_GPa": 11.1}, "ground_state": {"method": "r²SCAN+rVV10", "program": "dft", "energy_above_hull_meV_per_atom": 123, "band_gap_eV": 3.87, "magnetic_order": "none"}, "notes_on_the_results": {"notes": ["With 2% less and more volume (steps of 0.02 in ln V), and the shape and atoms relaxed, the pressure changes by +0.24 and −0.20 GPa, which is a bulk modulus of 11.1 GPa. Each 1% of volume changes a by 0.32%, b by 0.43% and c by 0.22%, and the angles too.", "The r²SCAN+rVV10 gap changes by −40 meV when squeezed and by +39 meV when stretched, so dE/d ln V is 1.98 eV and dE/dP is −178.3 meV per GPa.", "The least direct gap changes by −26 meV when squeezed and by +25 meV when stretched, so its dE/d ln V is 1.27 eV and its dE/dP is −114.4 meV per GPa.", "The remaining notes are on the crystal's structure and ground state.", "Its volume ends 6% smaller than in the measured structure from which it began. The calculation leaves out thermal and zero-point expansion."]}, "run_times": {"this_property": ["r²SCAN+rVV10 relaxation in a fixed cell, 9 runs (64 atoms, 72 k-points): from 36 s (2 steps) to 2.7 min (7 steps) on 16 vCPUs (Intel Xeon), summing to 9.4 min.", "r²SCAN+rVV10 single point with band energies, 3 runs (64 atoms, 24 k-points, bands at 53 k-points): 23 to 30 s each on 16 vCPUs (Intel Xeon), summing to 78 s.", "Together these used 2.9 vCPU-hours."]}}